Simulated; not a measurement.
{"material": "amorphous Zr₆₄Lu₁₈La₁₃Hf₅ oxide", "nominal_atomic_percent": {"Hf": 1.76, "La": 4.57, "Lu": 6.33, "O": 64.85, "Zr": 22.5}, "how_its_cells_were_made": "The learned potential PET-MAD-S 1.6 cooled 6 melts of about 99 atoms (starting temperature 3600 to 4500 K) at 82 to 240 K/ps, with its pressure corrected to DFT's, to 45% of their starting temperature, and then to 300 K in a few ps. VASP, in r²SCAN+rVV10 without spin, then relaxed each glass's atoms and volume at 0 K. Springs kept the hot anions from pairing. So fast a quench leaves more disorder than a real glass has, and the composition may really crystallise or unmix.", "cell": "Number 6 of 6. One cell's values scatter about the glass's.", "atoms_in_the_cell": {"Hf": 2, "La": 5, "Lu": 5, "O": 63, "Zr": 22}, "structure": {"method": "A learned potential's quench, last relaxed in r²SCAN+rVV10 by our DFT code.", "cubic_cell_side_angstrom": 10.904, "positions_angstrom": {"Hf": [[4.53, 7.31, 6.38], [6.29, 9.89, 2.4]], "La": [[9.55, 1.07, 7.9], [1.7, 2.13, 5.76], [5.54, 1.35, 5.41], [1.64, 6.73, 4.16], [3.09, 0.12, 8.72]], "Lu": [[6.65, 3.61, 2.34], [9.09, 3.3, 10.78], [8.85, 7.95, 8.69], [8.2, 6.87, 2.24], [2.67, 6.71, 9.77]], "O": [[7.32, 8.98, 9.87], [0.29, 2.94, 1.96], [9.86, 9.91, 9.42], [6.35, 5.65, 2.37], [4.45, 8.87, 2.87], [7.22, 6.39, 9.28], [5.45, 3.92, 8.78], [10.78, 8.01, 5.17], [10.56, 0.45, 3.1], [0.12, 5.26, 5.41], [3.13, 5.64, 6.03], [10.63, 7.18, 7.58], [8.24, 7.9, 4.15], [8.33, 9.46, 2.09], [0.33, 3.06, 7.6], [4.38, 3.2, 1.84], [4.27, 6.77, 0.28], [5.71, 9.08, 6.52], [8.71, 5.38, 3.91], [2.5, 3.51, 3.99], [0.87, 10.77, 7.12], [1.47, 9.08, 3.44], [3.37, 5.56, 2.77], [10.85, 2.03, 10.04], [2.75, 8.3, 6.04], [8.47, 2.72, 3.07], [5.62, 5.26, 6.52], [9.89, 7.48, 10.52], [4.58, 1.19, 10.28], [6.95, 2.98, 0.34], [9.23, 1.26, 0.76], [2.84, 2.59, 8.44], [10.3, 7.4, 2.35], [1.49, 7.55, 0.44], [4.87, 6.75, 4.47], [8.21, 9.81, 7.43], [9.17, 4.99, 1.3], [3.93, 3.12, 6.11], [6.54, 0.09, 0.88], [10.42, 2.54, 4.86], [10.54, 4.76, 9.7], [9.42, 10.17, 5.02], [7.61, 0.67, 9.37], [2.0, 5.11, 8.43], [0.73, 5.26, 2.61], [5.41, 0.91, 7.82], [8.0, 3.27, 8.8], [4.82, 0.49, 2.93], [7.89, 7.36, 6.69], [1.83, 4.96, 0.17], [6.96, 10.62, 4.2], [3.24, 0.36, 5.32], [6.36, 8.0, 1.27], [2.27, 2.39, 0.47], [2.32, 0.63, 2.29], [8.93, 5.02, 6.98], [1.74, 10.77, 10.57], [4.41, 6.65, 8.38], [8.0, 1.44, 6.07], [1.82, 8.57, 8.75], [10.57, 9.94, 1.1], [4.8, 9.21, 9.26], [5.79, 3.33, 4.25]], "Zr": [[10.12, 4.0, 3.45], [3.08, 10.25, 3.62], [3.83, 4.38, 7.65], [4.82, 6.91, 2.29], [10.87, 5.02, 7.58], [6.4, 10.16, 8.35], [0.57, 9.09, 10.43], [7.66, 9.21, 5.58], [5.76, 7.61, 10.11], [0.96, 8.8, 6.86], [10.28, 9.28, 3.25], [2.25, 3.91, 1.98], [0.47, 1.03, 1.15], [7.11, 4.96, 7.89], [4.28, 4.58, 4.58], [9.28, 6.53, 5.45], [4.0, 1.39, 1.26], [8.52, 10.43, 0.24], [6.24, 2.21, 9.59], [10.9, 6.09, 0.71], [1.4, 3.34, 9.68], [9.0, 1.18, 4.31]]}}, "density": {"method": "The volume that VASP's r²SCAN+rVV10 gave after the learned potential's quench.", "known_error": "It was 4% from the measured density (root mean square) in 45 oxide glasses and dense films.", "g_per_cm3": 6.33}, "thermal_conductivity": {"method": "Calculated by the harmonic theory of Allen and Feldman, in r²SCAN+rVV10 without spin, by our plane-wave PAW DFT code. That relaxed the cell's atoms again at its volume, to 0.003 eV/Å, and found its force constants by perturbation theory, at 500 eV and Γ. They were interpolated to 4×4×4 wavevectors, with the long-ranged forces of the Born charges. A mode's diffusivity sums its couplings to the others by the heat flux, and we gave that sum's delta function a Gaussian's standard deviation of 1.1 meV, which is four spacings of the lower half of the modes. The modes have Bose–Einstein statistics, and the structure is frozen at every temperature. Anharmonicity, the long free paths of sound waves, any electrons' heat and a film's interfaces are left out.", "known_error": "It usually reads low, and it failed its check on films. For about 55 bulk oxide glasses at room temperature, it gave a median 0.8 of the measured value, and 0.65 to 1.1 for eight in ten. About a quarter of those were measured as diffusivities, which we multiplied by our own heat capacities. For 19 oxide and nitride films the median was 0.8 too, but that range was 0.5 to 1.6, and it predicted the changes between one laboratory's films no better than assuming none. In–Zn and In–Ga–Zn oxides read 0.45 to 0.75, and no oxide of Hf or Zr could be checked. Other temperatures are nearly unchecked, and the cold values can be much lower still, as Si₃N₄'s was at 100 K.", "at_300_k_w_per_m_k": 0.857, "along_x_y_and_z_at_300_k_w_per_m_k": [0.821, 0.892, 0.858], "by_temperature_w_per_m_k": {"100 K": 0.411, "150 K": 0.583, "200 K": 0.708, "250 K": 0.796, "300 K": 0.857, "400 K": 0.932, "500 K": 0.972, "600 K": 0.996}}, "dielectric_response": {"method": "Perturbation theory in r²SCAN+rVV10 by our DFT code, on a shifted 2×2×2 mesh, with the ions' part from the harmonic modes at Γ. One soft mode can dominate that part in a cell.", "known_error": "These weren't themselves checked against measurements. In 356 oxide cells both constants were a median 2% above those of a method in VASP, whose static constant erred by about 25% against measured oxides. That one was 1.6 to 1.8 times too high for five of nine films with much La or Zr, and only 0.4 to 0.6 of the four highest measured constants, those of Nb₂O₅, SrTa₂O₆, LaLuO₃ and a bismuth borate.", "electronic_dielectric_constant": 4.42, "static_dielectric_constant": 21.5, "mean_born_charges_e": {"Hf": 4.72, "La": 4.35, "Lu": 3.81, "O": -2.52, "Zr": 4.93}}, "notes_on_the_results": {"remarks": ["1 of the 6 melts showed Bragg peaks at first, and ended amorphous only when cooled again, faster."]}, "run_times": ["r²SCAN+rVV10 relaxation, perturbation theory with a field and Allen–Feldman sums in our DFT code (97 atoms): 547 s on 16 vCPUs (AMD EPYC)."]}